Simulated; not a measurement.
{"property": "core-level binding energies and their shifts (XPS)", "surface": "bare Al(111)", "species": "What this step leaves on the surface.", "step": "Dissociative adsorption, on bare Al(111): WF₆ dissociates at its bond to F", "equation": "WF₆ → WF₅* + F*", "notation": "A star marks what is bound to the surface.", "molecules": ["WF₆, tungsten hexafluoride"], "structure_from": "r²SCAN+rVV10 in our DFT code relaxed it, after a search with a learned potential. In that functional the step's energy is -1.59 eV, where a negative one is downhill. That doesn't show that the step occurs, and the product may have lower forms.", "series": ["Core levels after a step on several surfaces: WF₆ dissociates at its bond to F, changing the surface", "Core levels after a step on bare Al(111): MF₆ dissociates at its bond to F, changing the central atom M", "Core levels after a step on bare Al(111): WL₆ dissociates at its bond to L, changing the ligand L", "Core levels after a step on bare Al(111): WF₆ loses one F after another, the first as it arrives from the gas, changing the number of ligands already lost"], "slab": "The slab was cut from the bulk crystal, with 4 atomic layers. The lowest 2 are held at the bulk's places. Here its cell has 64 Al, W and 6 F in all, on 1.10 nm², which makes 0.91 of the added species per nm².", "definition": "A binding energy is the energy that takes one electron out of that atom's core shell, with the other electrons relaxed and the nuclei held, as in the main line of an X-ray photoelectron spectrum (XPS). It counts from the Fermi level. For a shift from a gas, the clean face's work function is added. A shift is this line less the other, so that a positive one is a higher binding energy. Its initial-state part is the change in the depth of the shell's Kohn–Sham level without a hole, and its final-state part is the rest, which is negative where the hole is better screened. Satellites, multiplets and vibrations are left out.", "method": "Plane-wave PAW DFT in VASP 6.6.1, in r²SCAN, RPBE and PBEsol, all on that one structure, with a cutoff of 450 eV, real-space projectors, Gaussian smearing of 0.15 eV, a Γ-centred 3×3 mesh, and the Coulomb kernel cut off across the vacuum. The PAW files are Al_GW, W_sv_GW and F. Each energy is the difference of two self-consistent total energies, with and without the hole (ΔSCF). The hole is spherical and has no spin, and the rest of the core is frozen. The runs have no spin. The electron goes to the Fermi level. Our own classical correction, for a charge and its mirror image with the calculated dipole, takes out the repulsion of the hole's periodic images. Charges are Bader's, from critic2, and count the hole's own. They're only a rough guide to a shift, since a hole makes its atom's basin swell, and the border between two atoms of one element moves easily. So a species' gain of Bader electrons overstates what the hole draws from the slab, most of all where its atom is bonded to the surface. A bond here is a distance within about 0.4 Å of the sum of two covalent radii.", "scale": "The calculation gives only differences, so each functional is made to match one measured line of each element, which no shift depends on: W 4f7/2 at 31.4 eV from the Fermi level in tungsten (as given by the X-Ray Data Booklet); F 1s at 694.31 eV in HF gas (as given by Beach, 1985); Al 2p3/2 at 72.7 eV from the Fermi level in aluminium (as given by Preobrajenski et al., 2021).", "known_errors": "Our lab check was on faces of metals, clean and with atoms or small molecules. r²SCAN missed 19 measured shifts of the substrate's own top atoms by 0.07 eV on average, or 20% of their mean size (RPBE by 0.06 eV and PBEsol by 0.06 eV), and by 0.1 at most, and had the right sign in 15 of the 15 of 0.2 eV or more. It missed 34 binding energies by 0.20 eV on average, or 0.05% (RPBE by 0.26 eV and PBEsol by 0.27 eV), and by 0.7 at most. In a change of those from one species or surface to another it missed by 0.29 eV, or 23% of the changes' mean size. That met our own marks. It had no case like this one, with such a species on this sort of substrate, so these values' errors may be larger. A transition metal's own line in a compound is less sure: r²SCAN missed 6 measured shifts of Ti, Cr, Fe and Co between gases by 0.45 eV on average, or 18% (HSE06 by 0.30 eV). The scale of W is set in a metallic crystal, and carries over to other materials less well. On such scales r²SCAN's binding energies of gases were off from measurements by -0.1 to +0.1 eV for Sn, -1.2 to -0.3 eV for Ti, -1.1 to -0.3 eV for Cr, +0.3 to +0.4 eV for Fe and +0.2 to +0.9 eV for Co (at most 0.3%), and no other element was tested. A distance between such a line and another element's has that error too, and shifts between like compounds should be surer. On the molecules by which we chose the PAW files, r²SCAN's shifts differed on average from those of all-electron PySCF, whose whole core relaxes, by 0.07 eV for W (1%; 4 molecules; 0.03 eV in the final-state part alone), 0.03 eV for F (3%; 8 molecules; 0.01 eV in the final-state part alone) and 0.15 eV for Al (6%; 6 molecules; 0.09 eV in the final-state part alone). In tests on Al, Cu or Ru, a line moved by 0.02 eV on average and 0.07 at most with the holes twice as far apart, at the same coverage (6 holes, in PBEsol); by 0.01 eV on average and 0.02 at most with a finer k-mesh (6 holes, in PBEsol); by 0.04 eV on average and 0.14 at most with a cutoff of 600 eV and exact projectors (6 holes, in r²SCAN). At the top of a tall species the holes' distance moved one by 0.11 eV. No thicker slab of a metal was tested. No shift of a surface species from a free molecule was checked against measurements, and such a one also has the error of the face's vacuum level. The lines are for this coverage, and include the field of the species in the other cells. In three PBEsol tests outside metals, a quarter of the coverage moved a line by 0.14 to 0.37 eV, or 14 to 27% of the species' change to the vacuum level. A line also depends on its structure: bonds 0.02 Å shorter moved one molecule's Hf 4f by 0.22 eV.", "substrate": {"about": "Its own lines are of a hole in a supercell of 64 atoms of the bulk crystal, at the slab's calculated lattice. The scales' crystals have lattices of their own, so even a pure metal's line can differ a little from the one that sets its scale.", "binding_energy_eV": {"Al 2p3/2": {"r²SCAN": 72.65, "RPBE": 72.64, "PBEsol": 72.64}}, "clean_face's_work_function_eV": {"r²SCAN": 4.07, "RPBE": 3.97, "PBEsol": 4.1}, "work_function_with_the_species_in_r²SCAN_eV": 5.57}, "lines": [{"line": "W 4f7/2", "atom": "W1", "which_is": "W in F5W, bonded to 5 F, and to Al of the surface", "atoms_like_it_with_itself": 1, "bond_lengths_ang": {"F": [1.88, 1.9, 2.04, 2.04, 2.06], "surface Al": [2.6]}, "height_over_the_clean_face's_outermost_heavy_atom_ang": 2.1, "binding_energy_eV": {"r²SCAN": 32.81, "RPBE": 32.75, "PBEsol": 32.71}, "shifts": [{"from": "free WF6's W bonded to 6 F", "eV": {"r²SCAN": -8.99, "RPBE": -8.47, "PBEsol": -8.37}, "initial-state_part_in_r²SCAN_eV": -4.31, "final-state_part_in_r²SCAN_eV": -4.68}], "in_r²SCAN": {"bader_charge_without_and_with_the_hole_e": [0.92, 0.65], "species'_gain_of_bader_electrons_with_the_hole": 1.16, "correction_for_the_hole's_images_already_included_eV": 0.0}}, {"line": "F 1s", "atom": "F2", "which_is": "F, bonded to Al of the surface", "atoms_like_it_with_itself": 1, "bond_lengths_ang": {"surface Al": [1.68]}, "height_over_the_clean_face's_outermost_heavy_atom_ang": 1.9, "binding_energy_eV": {"r²SCAN": 683.65, "RPBE": 683.64, "PBEsol": 683.76}, "shifts": [{"from": "free WF6's F bonded to W", "eV": {"r²SCAN": -5.67, "RPBE": -5.53, "PBEsol": -5.48}, "initial-state_part_in_r²SCAN_eV": -3.57, "final-state_part_in_r²SCAN_eV": -2.1}], "in_r²SCAN": {"bader_charge_without_and_with_the_hole_e": [-0.87, -0.07], "species'_gain_of_bader_electrons_with_the_hole": 0.36, "correction_for_the_hole's_images_already_included_eV": -0.02}}, {"line": "F 1s", "atom": "F3", "which_is": "F in F5W, bonded to W, and to Al of the surface", "atoms_like_it_with_itself": 3, "bond_lengths_ang": {"W": [2.06], "surface Al": [1.86]}, "height_over_the_clean_face's_outermost_heavy_atom_ang": 2.2, "binding_energy_eV": {"r²SCAN": 685.43, "RPBE": 685.35, "PBEsol": 685.46}, "shifts": [{"from": "free WF6's F bonded to W", "eV": {"r²SCAN": -3.89, "RPBE": -3.82, "PBEsol": -3.78}, "initial-state_part_in_r²SCAN_eV": -1.31, "final-state_part_in_r²SCAN_eV": -2.58}], "in_r²SCAN": {"bader_charge_without_and_with_the_hole_e": [-0.81, -0.09], "species'_gain_of_bader_electrons_with_the_hole": 0.65, "range_of_the_like_atoms'_initial-state_shifts_from_this_one_eV": [-0.29, 0.11], "correction_for_the_hole's_images_already_included_eV": -0.01}}, {"line": "F 1s", "atom": "F4", "which_is": "F in F5W, bonded to W", "atoms_like_it_with_itself": 1, "bond_lengths_ang": {"W": [1.9]}, "height_over_the_clean_face's_outermost_heavy_atom_ang": 3.9, "binding_energy_eV": {"r²SCAN": 683.1, "RPBE": 683.24, "PBEsol": 683.34}, "shifts": [{"from": "free WF6's F bonded to W", "eV": {"r²SCAN": -6.22, "RPBE": -5.93, "PBEsol": -5.91}, "initial-state_part_in_r²SCAN_eV": -3.51, "final-state_part_in_r²SCAN_eV": -2.71}], "in_r²SCAN": {"bader_charge_without_and_with_the_hole_e": [-0.61, 0.02], "species'_gain_of_bader_electrons_with_the_hole": 0.84, "correction_for_the_hole's_images_already_included_eV": -0.11}}, {"line": "F 1s", "atom": "F5", "which_is": "F in F5W, bonded to W", "atoms_like_it_with_itself": 1, "bond_lengths_ang": {"W": [1.88]}, "height_over_the_clean_face's_outermost_heavy_atom_ang": 2.6, "binding_energy_eV": {"r²SCAN": 683.83, "RPBE": 683.87, "PBEsol": 683.96}, "shifts": [{"from": "free WF6's F bonded to W", "eV": {"r²SCAN": -5.5, "RPBE": -5.3, "PBEsol": -5.28}, "initial-state_part_in_r²SCAN_eV": -2.36, "final-state_part_in_r²SCAN_eV": -3.14}], "in_r²SCAN": {"bader_charge_without_and_with_the_hole_e": [-0.63, 0.0], "species'_gain_of_bader_electrons_with_the_hole": 0.82, "correction_for_the_hole's_images_already_included_eV": -0.01}}, {"line": "Al 2p3/2", "atom": "Al6", "which_is": "surface Al bonded to 6 Al, and to F of the species", "atoms_like_it_with_itself": 2, "bond_lengths_ang": {"Al": [2.82, 2.82, 2.88, 2.88, 2.9, 2.92], "species F": [1.86]}, "height_over_the_clean_face's_outermost_heavy_atom_ang": 0.3, "binding_energy_eV": {"r²SCAN": 73.3, "RPBE": 73.29, "PBEsol": 73.27}, "shifts": [{"from": "the substrate's own line", "eV": {"r²SCAN": 0.65, "RPBE": 0.65, "PBEsol": 0.63}, "initial-state_part_in_r²SCAN_eV": 0.54, "final-state_part_in_r²SCAN_eV": 0.11}], "in_r²SCAN": {"bader_charge_without_and_with_the_hole_e": [0.9, -0.32], "correction_for_the_hole's_images_already_included_eV": 0.0}}, {"line": "Al 2p3/2", "atom": "Al7", "which_is": "surface Al bonded to 8 Al, and to W of the species", "atoms_like_it_with_itself": 1, "bond_lengths_ang": {"Al": "2.68 to 2.86", "species W": [2.6]}, "height_over_the_clean_face's_outermost_heavy_atom_ang": -0.2, "binding_energy_eV": {"r²SCAN": 72.16, "RPBE": 72.23, "PBEsol": 72.24}, "shifts": [{"from": "the substrate's own line", "eV": {"r²SCAN": -0.49, "RPBE": -0.42, "PBEsol": -0.4}, "initial-state_part_in_r²SCAN_eV": -0.55, "final-state_part_in_r²SCAN_eV": 0.06}], "in_r²SCAN": {"bader_charge_without_and_with_the_hole_e": [0.34, -1.61], "correction_for_the_hole's_images_already_included_eV": 0.0}}, {"line": "Al 2p3/2", "atom": "Al8", "which_is": "surface Al bonded to 8 Al, and to F of the species", "atoms_like_it_with_itself": 2, "bond_lengths_ang": {"Al": "2.79 to 3.01", "species F": [1.68]}, "height_over_the_clean_face's_outermost_heavy_atom_ang": 0.3, "binding_energy_eV": {"r²SCAN": 72.86, "RPBE": 72.89, "PBEsol": 72.88}, "shifts": [{"from": "the substrate's own line", "eV": {"r²SCAN": 0.21, "RPBE": 0.25, "PBEsol": 0.23}, "initial-state_part_in_r²SCAN_eV": -0.09, "final-state_part_in_r²SCAN_eV": 0.3}], "in_r²SCAN": {"bader_charge_without_and_with_the_hole_e": [0.97, -0.27], "range_of_the_like_atoms'_initial-state_shifts_from_this_one_eV": [0.0, 0.15], "correction_for_the_hole's_images_already_included_eV": 0.0}}], "agreement_of_the_functionals": {"shifts_whose_sign_they_agree_on": 8, "shifts_whose_sign_they_disagree_on": 0, "their_mean_span": "0.20 eV, or 5% of the shifts' mean size"}, "clean_face's_top_atoms'_binding_energies_in_r²SCAN_eV": ["Al bonded to 9 Al, 0.0 Å deep: 72.58", "Al bonded to 12 Al, 2.3 Å deep: 72.63"], "structure": {"about": "In Å, with z along the outward normal. The atoms with lines are numbered, and the rest of the species and the slab's nearest atoms follow.", "cell_ang": [[11.281, 0.0, 0.0], [-5.641, 9.77, 0.0], [0.0, 0.0, 21.0]], "atoms": ["W1 0.00 0.00 0.00", "F2 -2.69 -2.51 -0.11", "F3 0.25 2.04 0.13", "F4 0.37 -0.10 1.87", "F5 -1.78 0.28 0.54", "Al6 0.18 2.28 -1.71", "Al7 -1.34 -0.04 -2.23", "Al8 -2.70 -2.51 -1.79", "F 2.04 -0.01 -0.08", "F 0.17 -2.03 0.12", "Al 0.20 -2.35 -1.71", "Al 1.80 -0.02 -1.98", "Al -2.64 0.78 -4.43", "Al -1.22 -1.73 -4.33", "Al -4.07 -0.03 -2.14", "Al 0.21 0.78 -4.38", "Al -5.48 -2.52 -2.13", "Al -1.18 -4.87 -2.10", "Al -2.69 2.44 -2.11", "Al -4.08 -4.99 -2.10", "Al -1.21 4.78 -2.06", "Al 3.06 2.45 -2.14", "Al -2.64 -4.10 -4.36", "Al -4.02 -1.70 -4.38", "Al -1.20 3.18 -4.36", "Al 1.59 3.19 -4.38", "Al -6.78 -0.04 -2.15", "Al -8.24 -2.53 -2.12"]}, "run_times": ["the ground state of a slab in VASP, in PBEsol and then RPBE and then r²SCAN (71 atoms): 856 s on 16 vCPUs (Intel Xeon).", "a core hole of a slab in VASP, in PBEsol and then RPBE and then r²SCAN, 8 runs (71 atoms): 568 to 1,272 s each on 16 vCPUs (AMD EPYC, Intel Xeon)."]}